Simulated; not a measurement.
{"formula": "BaAg2GeSe3S", "space_group": "P1", "property": "refractive index and optical absorption", "method": {"name": "r²SCAN+rVV10 by independent particles, moved to HSE06's gap, without excitons, local fields, phonons or spin–orbit coupling", "program": "dft", "known_error": "In our tests on 54 crystals with direct gaps over 1.2 eV, it missed the refractive index measured below the gap by 3% on average, while Abbe numbers were about a quarter too high, and absorption near the edge was often only half the measured."}, "notes": ["The onsets share the error of HSE06's gap. In our tests on 80 compounds of Cu or Ag, HSE06 missed the measured gap by 0.35 eV on average, and was usually too narrow.", "Coordinates of k are in the reciprocal axes of the conventional cell.", "The remaining notes are on the crystal's structure and ground state.", "r²SCAN+rVV10 puts Cu's and Ag's filled d levels too high, so such a compound's gap is typically 0.6 to 1.1 eV too narrow, and can close."], "caution": "Some of these results are doubtful; see the notes after them.", "values": {"refractive_index_at_long_wavelengths": 2.59, "electronic_permittivity": 6.7, "refractive_index_at_589_nm": 2.83, "refractive_index_at_589_nm_by_polarisation": {"at 47° from a": 2.67, "at 39° from b": 2.89, "at 44° from c": 2.92}, "birefringence_at_long_wavelengths": 0.176, "birefringence_at_589_nm": 0.246, "abbe_number": null, "onset_of_direct_absorption_at_1_per_μm_eV": 2.41, "onset_above_band_gap_eV": 1.28, "onset_of_direct_absorption_at_10_per_μm_eV": 3.05, "direct_absorption_at_589_nm_per_μm": 0.49, "efficiency_of_an_ideal_solar_cell_0.5_μm_thick_by_direct_absorption_percent": 10.8}, "structure": {"cell": {"a": 6.412, "b": 6.456, "c": 6.472, "alpha": 112.32, "beta": 114.46, "gamma": 101.35}, "sites": [["Ag", "1a", 0, 0, 0], ["Ag", "1a", 0.3587, 0.3601, 0.9683], ["Ba", "1a", 0.1812, 0.6716, 0.4926], ["Ge", "1a", 0.6652, 0.178, 0.4909], ["Se", "1a", 0.0225, 0.5324, 0.8766], ["Se", "1a", 0.6435, 0.1465, 0.1062], ["Se", "1a", 0.7098, 0.8253, 0.4944], ["S", "1a", 0.3199, 0.1973, 0.4829]], "relaxed_in": "r²SCAN+rVV10", "starting_structure": "a calculated one from the Open Quantum Materials Database"}, "ground_state": {"method": "r²SCAN+rVV10", "program": "dft", "energy_above_hull_meV_per_atom": 3, "magnetic_order": "none"}, "notes_on_the_results": {"notes": ["Every transition is moved up by 0.56 eV, which makes the least direct gap 1.13 eV, as in HSE06. That is also its band gap.", "The transition across r²SCAN+rVV10's least direct gap, at the zone-boundary point k = (0.5, 0.5, −0.5), is weak: its Kane energy 2|p|²/m is 0.05 eV, as a mean over polarisations. The first transition at that point whose mean Kane energy is 1 eV or more lies 2.01 eV higher.", "Direct absorption that is under 1 per μm, but can still matter in a thick piece, begins at the least direct gap of 1.13 eV.", "Some polarisation reaches 1 per μm at 2.14 eV, and at 2.54 eV all of them do, a spread of 0.40 eV. The first polarisation lies at 57° from a and the last at 43° from b, 90° apart.", "Up to 8 eV, the mean ε₂, smoothed, has peaks of 8.0 at 4.6 eV and 9.0 at 6.2 eV.", "Light of 589 nm lies above the direct gap, so the index there is the real part of a complex one, which we haven't tested and which can change fast with the wavelength. The mean index rises by 0.2505 from 656 to 486 nm, for an Abbe number of 7.3, which doesn't count, since the crystal absorbs at or near those wavelengths.", "Sunlight (AM1.5G) offers 43.2 mA/cm² above the band gap of 1.13 eV, of which a film 500 nm thick on a mirror, with no reflection at its front, absorbs 14.5. With only the radiative loss of a perfect absorber with that gap, a film's efficiency would be 10.8%."]}, "run_times": {"this_property": ["HSE06 single point with band energies (8 atoms, 80 k-points, bands at 3 k-points): 41 s on 16 vCPUs (AMD EPYC).", "r²SCAN+rVV10 single point with independent-particle optics, 2 runs (8 atoms, 180 k-points): 28 s (1 k-point for the optics, 18 empty bands) and 2.8 min (43 empty bands) on 16 vCPUs (AMD EPYC).", "Together these used 63 vCPU-minutes."]}}